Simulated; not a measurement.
{"formula": "Li2ZnPdF8", "space_group": "Cmmm", "property": "band gap", "method": {"name": "HSE06, without phonons or spin–orbit coupling, but for the values that name the coupling", "program": "dft", "known_error": "We have no test on such crystals, and in our tests on nine compounds of Pd, Pt or Ir without moments, none an oxide, fluoride or chloride, HSE06 missed the measured gap by 0.3 eV on average, either way."}, "notes": ["If this gap lies between the filled and the empty d levels of Pd, excitations within that shell can absorb light far below it.", "HSE06's band edges were sought on its k-mesh, at points where the ground state's bands lie at or near their edges, and where its own levels pointed to a narrower gap. So a place that symmetry doesn't fix is usually taken from those bands, and is only rough.", "Coordinates of k are in the reciprocal axes of the conventional cell."], "values": {"band_gap_eV": 3.43, "gap_type": "indirect", "valence_top_at": "zone-boundary point k = (0.5, 0.5, 0)", "conduction_bottom_at": "zone-boundary point k = (0, 0, 0.5)", "least_direct_gap_eV": 3.63, "least_direct_gap_at": "near k = (0.5, 0.25, 0.25)", "band_gap_with_spin_orbit_eV": 3.43}, "structure": {"cell": {"a": 6.342, "b": 6.722, "c": 6.261}, "sites": [["Li", "4k", 0, 0, 0.2315], ["Zn", "2b", 0.5, 0, 0], ["Pd", "2c", 0.5, 0, 0.5], ["F", "4g", 0.2023, 0, 0], ["F", "4h", 0.1989, 0, 0.5], ["F", "8n", 0, 0.3082, 0.272]], "relaxed_in": "r²SCAN", "starting_structure": "a calculated one from the Alexandria database"}, "ground_state": {"method": "r²SCAN", "program": "dft", "energy_above_hull_meV_per_atom": 42, "band_gap_eV": 1.7, "magnetic_order": "none"}, "notes_on_the_results": {"notes": ["Spin–orbit coupling doesn't change the gap in r²SCAN on this structure, and so is taken not to change HSE06's."]}, "run_times": {"this_property": ["HSE06 single point with band energies (12 atoms, 64 k-points, bands at 3 k-points): 19 s on 16 vCPUs (Intel Xeon).", "r²SCAN+SOC single point with band energies (12 atoms, 72 k-points, with a search for the band edges over many further k-points): 10 s on 16 vCPUs (Intel Xeon).", "Together these used 7.7 vCPU-minutes.", "Of these, the runs added for a study of the band edges with spin–orbit coupling (methods run: r²SCAN+SOC) used 2.7 vCPU-minutes.", "A calculation may also rest on runs that weren't added for it."]}}